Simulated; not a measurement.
{"formula": "Ag5MnCl12", "space_group": "C2/m", "property": "Bader charges", "method": {"name": "r²SCAN+rVV10, with Bader's analysis of the density", "program": "our DFT code", "known_error": "In our tests on over 100 crystals, our DFT code's and VASP's mean charges of an element differed by 0.01 e in the median, and by about 0.3 e at most, in perchlorates, where our DFT code's match a calculation with all the electrons."}, "notes": ["Sites are numbered by element in the order of the structure's list, and are given only where an element's atoms differ by 0.05 e or more.", "A Bader charge is not an oxidation state: in a salt it's usually smaller, and in an alloy it also counts how the atoms share the space.", "Our own script averages the atoms' charges, and gives any maximum of the density on a bond between two like atoms of a non-metal or metalloid to those atoms.", "Electrons between the atoms, as in an electride, count as an atom's unless the density has a maximum there.", "The remaining notes are on the crystal's structure and ground state.", "Without a U, r²SCAN+rVV10 can turn an insulating oxide or halide with moments into a metal.", "r²SCAN+rVV10 can give a metal moments that are too large, or that the real one lacks, and can choose the wrong order."], "values": {"mean_charges_e": {"Ag": 0.77, "Mn": 1.63, "Cl": -0.46}, "charges_of_unlike_sites_e": {"Ag1": 0.84, "Ag2": 0.84, "Ag3": 0.66, "Cl1": -0.48, "Cl2": -0.43, "Cl3": -0.44, "Cl4": -0.48}, "mean_basin_volumes_Å3": {"Ag": 17.6, "Mn": 8.4, "Cl": 26.6}}, "structure": {"cell": {"a": 6.422, "b": 11.583, "c": 11.5, "beta": 103.56}, "sites": [["Ag", "2a", 0, 0, 0], ["Ag", "4g", 0, 0.3319, 0], ["Ag", "4h", 0, 0.1707, 0.5], ["Mn", "2d", 0, 0.5, 0.5], ["Cl", "4i", 0.261, 0, 0.6192], ["Cl", "4i", 0.3593, 0, 0.1238], ["Cl", "8j", 0.1412, 0.1671, 0.8694], ["Cl", "8j", 0.1931, 0.3601, 0.6198]], "relaxed_in": "r²SCAN+rVV10", "starting_structure": "a calculated one from the Alexandria database"}, "ground_state": {"method": "r²SCAN+rVV10", "program": "our DFT code", "energy_above_hull_meV_per_atom": 40, "magnetic_order": "ferrimagnetic"}, "run_times": {"this_property": ["Our DFT code, r²SCAN+rVV10 single point with Bader charges (18 atoms, 320 k-points, spin-polarised): 1.8 min on 16 vCPUs (Intel Xeon)."]}}